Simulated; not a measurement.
{"formula": "Pd5Ga6", "space_group": "Immm", "property": "orbital make-up of the electronic states", "method": {"name": "r²SCAN, with Löwdin's projections of the states", "program": "our DFT code", "known_error": "In our tests on 61 crystals, our DFT code and VASP agreed within 0.05 eV on a centre and 1 point on a share nine times in ten, but another choice of orbitals often changes a share by 10 to 60% of itself, and typically moves a centre by 0.1 eV, or by 0.3 for an early metal's d and 0.7 for a metal's p."}, "notes": ["Our DFT code projects the states on free atoms' orbitals, made orthogonal by Löwdin's method, and our own script averages over energy, so counts and shares are approximate.", "A shell's centre is the mean energy of the middle 80% of its filled states, over all its element's atoms, and its marks are the means around their 10% and 90% points. Its count includes its share of the bonds, so a formally empty shell has one too.", "Energies are from the Fermi level, and states are counted down to −12 eV, or −17 for Ga 4s and Ga 4p. A shell may have gaps between its marks, so its centre is a mean and needn't be a level. Weight in a distant band can pull a mark far out, and the centre too.", "Densities of states are of both spins, and are converged to about 5%, except beside narrow peaks and in dips. Those at the Fermi level are averaged over about 0.1 eV, so beside a steep edge they take in its tail.", "The rest of the states lies in shells that aren't named, such as most elements' outer s, or in no orbital, as between the atoms. Most metals' empty p shells aren't projected on, so their neighbours' counts and shares take in part of that weight."], "values": {"filled_shells": {"Pd 4d": {"electrons_per_atom": 9.3, "centre_eV": -3.79, "lower_mark_eV": -5.8, "upper_mark_eV": -2.1}, "Ga 4s": {"electrons_per_atom": 1.1, "centre_eV": -7.16, "lower_mark_eV": -9.8, "upper_mark_eV": -1.4}, "Ga 4p": {"electrons_per_atom": 2.0, "centre_eV": -4.17, "lower_mark_eV": -8.4, "upper_mark_eV": -0.7}}, "states_at_the_fermi_level_per_eV_per_atom": 0.35, "mean_states_per_eV_per_atom_in_ranges_from_the_fermi_level": {"−1.5 to 0 eV": 0.4, "−0.3 to 0 eV": 0.39, "0 to 0.3 eV": 0.3, "0 to 1.5 eV": 0.27}, "shares_at_the_fermi_level_percent": {"Ga 4p": 44, "Pd 4d": 34, "Ga 4s": 17, "the rest": 5}, "states_at_the_fermi_level_per_eV_per_atom_of_its_element": {"Pd 4d": 0.25, "Ga 4s": 0.11, "Ga 4p": 0.28}}, "structure": {"cell": {"a": 4.271, "b": 6.219, "c": 12.662}, "sites": [["Pd", "2a", 0, 0, 0], ["Pd", "4i", 0, 0, 0.3284], ["Pd", "4j", 0.5, 0, 0.1669], ["Ga", "4h", 0, 0.2278, 0.5], ["Ga", "8l", 0, 0.2609, 0.1585]], "relaxed_in": "r²SCAN", "starting_structure": "a calculated one from the Alexandria database"}, "ground_state": {"method": "r²SCAN", "program": "our DFT code", "energy_above_hull_meV_per_atom": 73, "magnetic_order": "none"}, "notes_on_the_results": {"notes": ["Within 1.5 eV of the Fermi level the density of states, per eV and atom and averaged over about 0.1 eV, is highest (0.48) at −1.20 eV. It stays above half of that from −1.83 to +0.97 eV, which reaches beyond those 1.5 eV. Within 1.5 eV of the Fermi level it is lowest (0.24) at +1.00 eV."]}, "run_times": {"this_property": ["Our DFT code, r²SCAN single point with density of states (11 atoms, 9×9×9 k-mesh, 16×16×16 k-mesh for the density of states): 36 s on 16 vCPUs (AMD EPYC)."]}}